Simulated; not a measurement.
{"material": "amorphous C₆₀Si₄₀ at 2.815 g/cm³", "nominal_atomic_percent": {"C": 60.0, "Si": 40.0}, "how_its_cells_were_made": "Learned potentials (NEPs) cooled 6 melts of about 100 atoms (starting temperature 4000 to 4300 K) at 9.1 to 570 K/ps, at the stated density. Of several coolings of each, the amorphous one of lowest energy was annealed by the learned potential PET-MAD. The amorphous ones were 6 from the NEP fitted to PBEsol. VASP, in r²SCAN+rVV10 without spin, then relaxed each glass's atoms at 0 K. Springs hindered gas molecules from forming while it was hot. The density is an input. So fast a quench leaves far more dangling bonds than a real film has, and the composition may really crystallise or unmix.", "cells": 6, "density": {"method": "It's an input.", "g_per_cm3": 2.81}, "pressure": {"method": "The static pressure at that density, in r²SCAN+rVV10 by our DFT code.", "known_error": "It was within 1.5 GPa of VASP's in 19 films. It depends on the quench, and isn't a prediction of a deposited film's stress.", "gpa": -7.2}, "thermal_conductivity": {"method": "Calculated by the harmonic theory of Allen and Feldman, in r²SCAN+rVV10 without spin, by our plane-wave PAW DFT code. That relaxed each cell's atoms again at its volume, to 0.003 eV/Å, and found its force constants by perturbation theory, at 500 eV and the k-point (¼, ¼, ¼). They were interpolated to 4×4×4 wavevectors, with the long-ranged forces of the Born charges. Those forces are left out in cells 1, 3, 4, 5 and 6, where the filled and empty levels at that k-point, which may be a defect's, lie within 0.5 eV, and the levels there are smeared by 0.05 eV. A mode's diffusivity sums its couplings to the others by the heat flux, and we gave that sum's delta function a Gaussian's standard deviation of 1.8 to 1.9 meV, which is four spacings of the lower half of the modes. The modes have Bose–Einstein statistics, and the structure is frozen at every temperature. Anharmonicity, the long free paths of sound waves, any electrons' heat and a film's interfaces are left out.", "known_error": "It failed its check, and can read far too low. For 17 films of silicon nitride, silicon and carbon at room temperature, it gave a median 0.7 of the measured value, and 0.4 to 1.0 for eight in ten. It told them apart no better than one constant does. Hydrogenated silicon came out at a third of the measured value, and a bulk diamond-like carbon at under a tenth. Three carbon films read 0.8 to 1.5 at room temperature, and 0.4 to 0.9 at 100 K.", "numerical_tests": "In tests on ten networks' cells, more k-points moved the value at 300 K by 1% or less, and the Born charges' forces by up to 3%. Twice the atoms raised silicon's by 11%. VASP's force constants, with our own sum, agreed within about 1% in one cell.", "cautions": ["Some of these results are doubtful; see the notes after them."], "at_300_k_w_per_m_k": 1.36, "its_standard_error_over_the_cells": 0.02, "by_cell_at_300_k_w_per_m_k": {"1": 1.3, "2": 1.43, "3": 1.37, "4": 1.31, "5": 1.36, "6": 1.37}, "thermal_diffusivity_at_300_k_mm2_per_s": 0.636, "by_temperature_w_per_m_k": {"100 K": 0.533, "150 K": 0.858, "200 K": 1.09, "250 K": 1.25, "300 K": 1.36, "400 K": 1.49, "500 K": 1.56, "600 K": 1.61}, "notes_on_the_results": {"cautions": ["In cells 2, 3, 4, 5 and 6, halving or doubling the Gaussian changes the value at 300 K by 12 to 17%.", "In every cell, halving or doubling the Gaussian changes the value at 100 K by 19 to 33%."]}}, "minimum_thermal_conductivity": {"method": "Cahill and Pohl's formula, for comparison, with the speeds of sound from Voigt's averages of VASP's r²SCAN+rVV10 elastic constants. For those a learned potential proposed how the ions follow a strain.", "known_error": "For 17 films, the value at 300 K was a median 0.75 of the measured one, and 0.55 to 1.5 for eight in ten. It told them apart no better than one constant does.", "longitudinal_and_transverse_speeds_km_per_s": [10.6, 6.71], "at_300_k_w_per_m_k": 1.7, "at_high_temperature_w_per_m_k": 2.7}, "thermodynamics": {"method": "Our harmonic sums over the same r²SCAN+rVV10 modes of our DFT code, at constant volume.", "known_error": "They weren't checked against measurements. They leave out anharmonicity, expansion, the glass transition and the configurational entropy.", "heat_capacity_j_per_g_k": {"100 K": 0.151, "150 K": 0.322, "200 K": 0.489, "250 K": 0.636, "300 K": 0.759, "400 K": 0.938, "500 K": 1.05, "600 K": 1.13}, "vibrational_entropy_at_300_k_j_per_k_and_mole_of_atoms": 9.58, "zero_point_energy_mev_per_atom": 109.0}, "vibrations": {"method": "Our sums over the same harmonic r²SCAN+rVV10 modes and Allen–Feldman diffusivities of our DFT code, with the cells pooled. A participation ratio is 1 where all atoms share a mode's energy equally.", "known_error": "They weren't checked against measurements. In four cells of various glasses, VASP's wavenumbers agreed within about 5 cm⁻¹ (root mean square). So small a cell describes the lowest band poorly, and overstates a localised mode's participation ratio.", "columns": ["per cent of the modes", "their mean diffusivity in mm²/s", "per cent of the conductivity at 300 K", "their mean participation ratio at Γ", "per cent of the infrared intensity at Γ, by the Born charges of cell 2"], "by_wavenumber_per_cm": {"0 to 100": [0.5, 5.309, 7.2, 0.03, 0.0], "100 to 200": [4.2, 1.912, 21.4, 0.35, 0.5], "200 to 300": [11.7, 0.888, 25.9, 0.41, 1.0], "300 to 400": [14.8, 0.706, 23.3, 0.4, 2.7], "400 to 500": [11.8, 0.544, 12.5, 0.43, 3.7], "500 to 600": [11.1, 0.283, 5.2, 0.37, 12.6], "600 to 700": [11.4, 0.147, 2.2, 0.26, 22.7], "700 to 800": [12.2, 0.117, 1.5, 0.21, 27.7], "800 to 900": [10.3, 0.077, 0.7, 0.16, 14.6], "900 to 1000": [5.2, 0.032, 0.1, 0.08, 5.9], "1000 to 1100": [2.8, 0.014, 0.0, 0.05, 0.8], "1100 to 1200": [1.6, 0.006, 0.0, 0.04, 0.4], "1200 to 1300": [0.7, 0.014, 0.0, 0.04, 1.7], "1300 to 1400": [0.7, 0.015, 0.0, 0.03, 1.2], "1400 to 1500": [0.8, 0.002, 0.0, 0.03, 0.0], "1500 to 1600": [0.2, 0.0, 0.0, 0.02, 0.1], "1700 to 1800": [0.1, 0.0, 0.0, 0.02, 0.0], "1800 to 1900": [0.1, 0.034, 0.0, 0.02, 4.5]}}, "run_times": ["r²SCAN+rVV10 relaxation, perturbation theory and Allen–Feldman sums in our DFT code, 5 runs (100 atoms): 401 to 506 s each on 16 vCPUs (AMD EPYC).", "r²SCAN+rVV10 relaxation, perturbation theory with a field and Allen–Feldman sums in our DFT code (100 atoms): 530 s on 16 vCPUs (AMD EPYC)."]}